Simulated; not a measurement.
{"what": "The least recoil energy that knocks N off a surface, as in sputtering and in the ion step of plasma atomic layer etching", "surface": "bare cubic TaN(100)", "kick": "It's given to the N atom, along the outward normal.", "series": "Other records change the material, its ending, the modifier, its coverage, the kicked atoms or the angle.", "method": "Born–Oppenheimer molecular dynamics in plane-wave PAW DFT, with r²SCAN in VASP, a cutoff of 400 eV and no dipole correction. It has a shifted 2×2 mesh, Gaussian smearing of 0.2 eV, whose free energy it follows, and the PAW files N and Ta_pv.", "search": "The kicked atoms are given one common velocity, and the rest start still, at 0 K. Velocity Verlet moves them on VASP's forces, with no thermostat and a time step that keeps each move under about 0.1 Å. As bonds stretch, the electrons are solved again from spin-polarised starts, and a lower state is taken. A trial near the threshold then goes back to about where that state became the lower. The energy that it still gains is added to the outward motion of the kicked atoms and their ligands. A trial ends once the leading atom has turned back, or has come clear, with whatever it carries, by 2.5 Å more than the covalent radii's sum and at least 4 Å, or by 0.8 Å less once it's over the whole slab and pulled by under 0.2 eV/Å. One that does neither in 1.6 ps or 700 steps, or that nears the slab's next image, counts as not leaving. One that is clear counts as leaving if it has energy to spare. That is its kinetic energy along the normal, less the binding that remains and the numerical drift of the total energy, of which a hot molecule, or one with atoms that weren't kicked, is charged only its rise's share. The binding comes from the slab and the fragment calculated apart, each neutral and as it stands. Kicks are tried until one that takes it off and one that doesn't lie within 6%. That assumes that a stronger kick never does less, which can fail where the atom runs into others or can take them with it. Where that seemed likely, a weaker kick was tried too.", "limits": "This is one site and one direction, and counts only the first flight. What leaves is taken to be neutral, and the electrons stay in their lowest state that was found. Their total spin is free to change, which a real flight may be too quick for, and would then cost more. There are no vibrations, which would spread the threshold, and no spin–orbit coupling, which would lower it for a heavy open-shell atom. It isn't the ion energy at which sputtering begins, since an ion passes on only part of its energy, and that has to be turned outwards.", "check_against_measurements": "Three thresholds in r²SCAN were checked against electron-beam damage. A threshold's largest part is the energy to free an atom, which was checked by 24 elements' cohesive energies, without zero-point or spin–orbit terms. In r²SCAN those are a mean of 0.36 eV (6%) off, and the differences between elements 0.51 eV (25%), of which 94% have the right sign. The three thresholds meet the marks that were set beforehand, and those differences miss theirs, of 20%. Neither check has a surface of this sort, so it's unchecked.", "slab": "Ta₃₂N₃₂, over 77 Å². The slab was cut from the bulk crystal, with 4 atomic layers. The lowest 2 are held at the bulk's places. A search found a rearranged form of the unmodified surface that r²SCAN+rVV10 puts 0.93 eV a cell lower, which wasn't used. Its lattice is r²SCAN+rVV10's, from our DFT code. Its free atoms were relaxed in r²SCAN in VASP, to a largest force of 0.03 eV/Å.", "threshold_in_r²SCAN": {"eV": 7.78, "between_eV": [7.573, 7.99], "found": "as the middle of those two kicks, to within 2.7%", "the_N_leaves_just_above_it_as": "N", "ratio_to_the_frozen_removal_energy": 1.05}, "doubts": ["Some of these results are doubtful; see the notes after them."], "the_kicked_atoms": {"about": "In r²SCAN, before the kick. Bonds are judged by distance, up to 1.25 times the covalent radii's sum, but none is counted between a compound's cations, and only one for an H on a non-metal. Bader's charges scatter by about 0.1 e between like atoms.", "kicked_mass_Da": 14.0, "depth_of_the_N_under_the_highest_atom_Å": 0.0, "bonds_to_the_rest_Å": {"N–Ta": [2.21, 2.21, 2.23, 2.24, 2.34]}, "Bader_charges_e": {"the_kicked_N": -1.73, "mean_of_the_atoms_that_hold_it": {"Ta": 1.79}}, "the_slab's_moment_μB": 3.12}, "frozen_removal_energy": {"about": "The energy to take the kicked atoms far away with every atom frozen, theirs and the slab's, as single points on the r²SCAN structure. The slab and the free atoms are each neutral, and each the lowest that a few starting spins led to. The other methods start from r²SCAN's electronic states, and only rVV10 has long-range dispersion. Nothing relaxes, so it's more than a desorption energy.", "eV": {"r²SCAN": 7.42, "r²SCAN+rVV10": 7.56, "PBEsol": 8.16, "RPBE": 7.07}, "the_methods": "agree that it costs energy", "spread_eV": 1.09, "spread_%_of_r²SCAN's": 14.6, "moments_in_r²SCAN_μB": {"free N": 3, "the slab that is left": 0.74}, "note": "The slab that is left has 0.1 μB in PBEsol and 0.2 μB in RPBE."}, "trials_in_r²SCAN": [{"kick_eV": 7.573, "outcome": "the N turned back", "after_fs": 158, "steps_calculated": 70, "highest_rise_Å": 3.3, "drift_of_the_total_energy_%_of_the_kick": 0.3}, {"kick_eV": 7.99, "outcome": "N leaves", "after_fs": 73, "steps_calculated": 55, "highest_rise_Å": 3.48, "kinetic_energy_along_the_normal_eV": 0.44, "binding_that_remains_eV": 0.14, "spare_eV": 0.25, "gained_by_changes_of_spin_state_eV": 0.04, "drift_of_the_total_energy_%_of_the_kick": 0.5}, {"kick_eV": 10.69, "outcome": "N leaves", "after_fs": 39, "steps_calculated": 38, "highest_rise_Å": 3.39, "kinetic_energy_along_the_normal_eV": 3.28, "binding_that_remains_eV": 0.18, "spare_eV": 3.05, "drift_of_the_total_energy_%_of_the_kick": 0.4}], "the_slowest_flight_that_left": {"about": "In r²SCAN, after the kick of 7.99 eV. The rise, the kinetic energy and the pull are along the normal, for the centre of mass of the kicked atoms with any ligands that hung on them, less any that have broken away. Their moment is that within the PAW spheres, which hold only part of it.", "columns": ["fs", "rise_Å", "kinetic_energy_eV", "the_cell's_potential_energy_eV", "pull_back_eV_per_Å", "moment_μB"], "rows": [[5.21, 0.54, 7.3, 0.69, 2.37, 0.01], [10.87, 1.07, 5.52, 2.44, 4.18, 0.01], [16.46, 1.51, 3.53, 4.35, 4.68, 0.07], [25.55, 2.03, 1.62, 6.16, 2.54, 1.26], [38.98, 2.55, 0.79, 7.0, 0.84, 1.63], [55.73, 3.05, 0.54, 7.24, 0.3, 1.77]], "hardest_pull_eV_per_Å": 4.73, "at_a_rise_of_Å": 1.6, "as_N_comes_clear": {"angle_from_the_normal_deg": 13, "kinetic_energy_of_its_sideways_motion_eV": 0.02, "kinetic_energy_of_the_slab_eV": 0.24, "largest_move_of_an_atom_of_the_slab_Å": 0.12}}, "least_energy_of_a_particle_that_could_give_the_kick": {"about": "By the kinematics of one elastic head-on collision, from the r²SCAN threshold. They hold only for one direct hit from behind the atom, as by an electron that has crossed a thin foil, and aren't thresholds for a plasma's ions.", "an_ion_eV": {"He": 11.3, "Ne": 8.04, "Ar": 10.1, "Kr": 15.9, "Xe": 22.3}, "an_electron_keV": 47.5}, "tests_of_the_method": {"The frozen removal energy in r²SCAN on a shifted 4×4 mesh": {"eV": 7.62, "difference_eV": 0.2, "difference_%": 2.6}}, "structure": {"about": "In Å, with atoms counted from 0.", "cell": [[8.774, 0.0, 0.0], [0.0, 8.774, 0.0], [0.0, 0.0, 20.8]], "symbols": ["Ta", "Ta", "Ta", "Ta", "Ta", "Ta", "Ta", "Ta", "N", "N", "N", "N", "N", "N", "N", "N", "Ta", "Ta", "Ta", "Ta", "Ta", "Ta", "Ta", "Ta", "N", "N", "N", "N", "N", "N", "N", "N", "Ta", "Ta", "Ta", "Ta", "Ta", "Ta", "Ta", "Ta", "N", "N", "N", "N", "N", "N", "N", "N", "Ta", "Ta", "Ta", "Ta", "Ta", "Ta", "Ta", "Ta", "N", "N", "N", "N", "N", "N", "N", "N"], "positions": [[2.194, 4.387, 2.0], [4.387, 6.581, 2.0], [2.194, 0.0, 2.0], [4.387, 2.194, 2.0], [6.581, 4.387, 2.0], [0.0, 6.581, 2.0], [6.581, 0.0, 2.0], [0.0, 2.194, 2.0], [4.387, 4.387, 2.0], [6.581, 6.581, 2.0], [4.387, 0.0, 2.0], [6.581, 2.194, 2.0], [0.0, 4.387, 2.0], [2.194, 6.581, 2.0], [0.0, 0.0, 2.0], [2.194, 2.194, 2.0], [4.387, 4.387, 4.194], [6.581, 6.581, 4.194], [4.387, 0.0, 4.194], [6.581, 2.194, 4.194], [0.0, 4.387, 4.194], [2.194, 6.581, 4.194], [0.0, 0.0, 4.194], [2.194, 2.194, 4.194], [6.581, 4.387, 4.194], [0.0, 6.581, 4.194], [6.581, 0.0, 4.194], [0.0, 2.194, 4.194], [2.194, 4.387, 4.194], [4.387, 6.581, 4.194], [2.194, 0.0, 4.194], [4.387, 2.194, 4.194], [6.462, 4.268, 6.485], [0.119, 6.699, 6.483], [6.462, -0.119, 6.483], [0.119, 2.312, 6.485], [2.075, 4.268, 6.483], [4.506, 6.699, 6.485], [2.075, -0.119, 6.486], [4.506, 2.312, 6.483], [-0.131, 4.519, 6.402], [2.325, 6.449, 6.402], [-0.131, 0.131, 6.402], [2.325, 2.062, 6.402], [4.256, 4.519, 6.402], [6.712, 6.449, 6.402], [4.256, 0.132, 6.402], [6.712, 2.062, 6.402], [0.024, 4.362, 8.467], [2.171, 6.607, 8.467], [0.026, -0.022, 8.468], [2.168, 2.216, 8.467], [4.413, 4.364, 8.468], [6.555, 6.604, 8.467], [4.411, -0.025, 8.467], [6.558, 2.219, 8.467], [2.202, 4.395, 8.813], [4.378, 6.572, 8.819], [2.203, 0.009, 8.82], [4.379, 2.186, 8.814], [6.591, 4.397, 8.82], [-0.008, 6.573, 8.814], [6.589, 0.008, 8.814], [-0.009, 2.185, 8.82]], "held_atoms": [0, 1, 2, 3, 4, 5, 6, 7, 8, 9, 10, 11, 12, 13, 14, 15, 16, 17, 18, 19, 20, 21, 22, 23, 24, 25, 26, 27, 28, 29, 30, 31], "kicked_atoms": [57], "direction_of_the_kick": [0, 0, 1], "moves_of_over_0.2_Å_by_the_end_of_the_trial_at_7.99_eV": {"N 57": [0.19, 0.19, 3.48]}}, "notes_on_the_results": {"doubts": ["r²SCAN gives this metal's slab magnetic moments, which the real one probably lacks."]}, "run_times": ["r²SCAN relaxation in VASP (64 atoms): 1,097 s on 32 vCPUs (Intel Xeon).", "single point in VASP (r²SCAN), 6 runs (63 to 64 atoms): 313 to 1,787 s each on 32 vCPUs (AMD EPYC).", "single points of a free atom or molecule in VASP, in several spin states (r²SCAN) (1 atoms): 18 s on 16 vCPUs (AMD EPYC).", "a leg of a r²SCAN trajectory in VASP, 8 runs (64 atoms): 652 to 6,159 s each on 32 vCPUs (AMD EPYC, Intel Xeon).", "single points in VASP (r²SCAN, r²SCAN+rVV10, PBEsol, RPBE), 2 runs (63 to 64 atoms): 772 to 1,581 s each on 32 vCPUs (AMD EPYC, Intel Xeon).", "single points of a free atom or molecule in VASP, in several spin states (r²SCAN, r²SCAN+rVV10, PBEsol, RPBE) (1 atoms): 28 s on 16 vCPUs (AMD EPYC).", "r²SCAN single point in VASP, with Bader's charges by critic2 (64 atoms): 1,094 s on 32 vCPUs (AMD EPYC)."]}